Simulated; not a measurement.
{"material": "PdSe₂ on PtSe₂", "family": "stacked monolayers of transition-metal dichalcogenides", "design": {"first": "PtSe2", "second": "PdSe2"}, "what": "The band offsets of one monolayer on another. The barrier for an electron is the second sheet's conduction edge less the first's, and for a hole the first's valence edge less the second's. Where a sheet's two faces are of different elements, the one named last faces the other sheet. A polar sheet's free structure may be given either way up. No sheet's stability was tested. Structures are Cartesian, in Å.", "method": "The programs are VASP 6.6.1 (our patched build r9) and our DFT code, both without spin polarisation. Each free sheet is relaxed in r²SCAN+rVV10 in VASP, within its structure type, after a rough relaxation in PBEsol. Its band edges against the vacuum are from HSE06 in VASP, plus a shift by spin–orbit coupling. Its r²SCAN edges, which are given for comparison, are also VASP's, without the coupling. For PtSe₂, the spin–orbit shift is from r²SCAN in VASP. For PdSe₂, the spin–orbit shift is from r²SCAN in VASP. A slightly strained common cell gives the spacing, the binding and the dipole that joining makes, which is added to the offsets. The stack is relaxed in r²SCAN+rVV10 in VASP, with no dipole correction, and then in our DFT code, with a dipole correction, to forces of 0.03 eV/Å. Its binding and dipole are from single points in r²SCAN+rVV10 in our DFT code, with a dipole correction and without spin–orbit coupling. The common cell stands for a twisted or incommensurate stack, on which the spacing and binding depend. The sheets' mixing of states and screening of each other are left out, as are excitons, and an alloy is one ordered cell. The check against measurements used only VASP, with spin–orbit shifts from r²SCAN, so the steps in our DFT code are untested against measurement.", "check_against_measurements": {"summary": "Five measured barriers for electrons, all between dichalcogenides of Mo, W or Pt, were missed by 0.07 eV on average, and the difference between two that share a sheet by 0.13 eV, against 0.29 for predicting no change. Three are differences of excitons' energies that neglect their binding, so are probably too small (Baranowski 2017, Catanzaro 2023, Zhao 2024), one is converted from a valence offset (Li 2021, with Goryca 2019's gaps), and the only one from tunnelling spectra was missed by 0.26 eV (Zhang 2025). No polar sheet, no sheet of Zr, Hf or Pd, and no gap or binding energy was checked.", "properties": {"barrier for electrons": {"bar": "missed, with only five measured junctions and four independent changes, where it asks for six of each (their error in a change was 0.13 eV, against 0.29 for predicting none)", "least_change_taken_as_resolved": "0.3 eV"}}, "failed": {"barrier for holes": "an error in a change of 1.12 eV, against a bar of 0.35 and 1.07 for predicting no change, mostly through three doubtful measurements among nine"}}, "caution": "Some of these results are doubtful; see the notes after them.", "first": {"name": "PtSe2", "formula": "PtSe2", "structure_type": "octahedra, like CdI₂", "edges_against_the_facing_vacuum_eV": {"r2SCAN": {"valence": -5.928, "conduction": -4.34}, "HSE06": {"valence": -6.099, "conduction": -4.167}, "HSE06_with_spin_orbit_shift": {"valence": -5.895, "conduction": -4.154}}, "edges_in_this_cell's_zone": ["Γ", "0.49 Å⁻¹ from Γ"], "gap_eV": 1.741, "least_direct_gap_eV": 2.075, "vacuum_rise_from_far_to_facing_side_eV": 0.0, "before_relaxing": {"symbols": ["Se", "Pt", "Se"], "cell": [[3.6608, 0.0, 0.0], [-1.8304, 3.170346, 0.0], [0.0, 0.0, 16.888908]], "positions": [[-0.0, 2.113564, 7.0], [0.0, 0.0, 8.444454], [1.8304, 1.056782, 9.888908]]}, "relaxed": {"symbols": ["Se", "Pt", "Se"], "cell": [[3.688999, 0.0, 0.0], [-1.844499, 3.194767, 0.0], [0.0, 0.0, 16.65252]], "positions": [[-0.0, 2.129845, 7.0], [-0.0, 0.0, 8.32626], [1.844499, 1.064922, 9.65252]]}}, "second": {"name": "PdSe2", "formula": "PdSe2", "structure_type": "pentagons, like PdSe₂", "edges_against_the_facing_vacuum_eV": {"r2SCAN": {"valence": -5.602, "conduction": -3.962}, "HSE06": {"valence": -6.01, "conduction": -3.734}, "HSE06_with_spin_orbit_shift": {"valence": -6.001, "conduction": -3.749}}, "edges_in_this_cell's_zone": ["0.42 Å⁻¹ from Γ", "0.58 Å⁻¹ from Γ"], "gap_eV": 2.252, "least_direct_gap_eV": 2.351, "vacuum_rise_from_far_to_facing_side_eV": 0.0, "before_relaxing": {"symbols": ["Pd", "Pd", "Se", "Se", "Se", "Se"], "cell": [[5.7498, 0.0, 0.0], [0.0, 5.8793, 0.0], [0.0, 0.0, 15.3986]], "positions": [[0.0, 0.0, 7.6993], [2.8749, 2.93965, 7.6993], [2.242422, -0.67612, 7.0], [-2.242422, 0.67612, 8.3986], [0.632478, 2.26353, 7.0], [-0.632478, -2.26353, 8.3986]]}, "relaxed": {"symbols": ["Pd", "Pd", "Se", "Se", "Se", "Se"], "cell": [[5.646176, 0.0, 0.0], [0.0, 5.847984, 0.0], [0.0, 0.0, 15.520992]], "positions": [[0.0, 0.0, 7.760496], [2.823088, 2.923992, 7.760496], [2.21653, 5.15414, 7.0], [3.429645, 0.693845, 8.520992], [0.606557, 2.230148, 7.0], [5.039618, 3.617837, 8.520992]]}}, "alignment": "type I, with both carriers lowest in PtSe₂", "barriers_from_first_into_second_eV": {"electron": 0.359, "hole": 0.153}, "stack": {"principal_strains": [[0.0066, -0.012], [0.0124, -0.0065]], "spacing_A": 3.125, "rigid_binding_meV_per_A2": 16.83, "rise_of_second_sheet_by_the_dipole_eV": -0.047, "before_relaxing": {"symbols": ["Se", "Pt", "Se", "Se", "Pt", "Se", "Se", "Pt", "Se", "Se", "Pt", "Se", "Se", "Pt", "Se", "Se", "Pt", "Se", "Se", "Pt", "Se", "Se", "Pt", "Se", "Se", "Pt", "Se", "Se", "Pt", "Se", "Se", "Pt", "Se", "Se", "Pt", "Se", "Se", "Pt", "Se", "Se", "Pt", "Se", "Se", "Pt", "Se", "Se", "Pt", "Se", "Se", "Pt", "Se", "Pd", "Pd", "Se", "Se", "Se", "Se", "Pd", "Pd", "Se", "Se", "Se", "Se", "Pd", "Pd", "Se", "Se", "Se", "Se", "Pd", "Pd", "Se", "Se", "Se", "Se", "Pd", "Pd", "Se", "Se", "Se", "Se", "Pd", "Pd", "Se", "Se", "Se", "Se"], "cell": [[13.145119, 0.0, 0.0], [-5.625092, 15.159075, 0.0], [0.0, 0.0, 21.449512]], "positions": [[9.095471, 1.188947, 7.0], [10.605971, 2.675131, 8.32626], [8.581148, 3.269604, 9.65252], [7.552499, 7.430919, 7.0], [9.062999, 8.917103, 8.32626], [7.038176, 9.511576, 9.65252], [6.556323, 3.864077, 7.0], [8.066823, 5.350262, 8.32626], [6.042, 5.944735, 9.65252], [5.560147, 0.297236, 7.0], [7.070647, 1.783421, 8.32626], [5.045824, 2.377894, 9.65252], [5.013351, 10.106049, 7.0], [6.523851, 11.592234, 8.32626], [4.499028, 12.186707, 9.65252], [4.017175, 6.539208, 7.0], [5.527675, 8.025393, 8.32626], [3.502852, 8.619866, 9.65252], [3.021, 2.972367, 7.0], [4.531499, 4.458551, 8.32626], [2.506676, 5.053025, 9.65252], [-3.600268, 14.564601, 7.0], [3.535324, 0.89171, 8.32626], [1.510501, 1.486184, 9.65252], [2.474204, 12.78118, 7.0], [3.984703, 14.267365, 8.32626], [1.95988, 14.861838, 9.65252], [1.478028, 9.214339, 7.0], [2.988528, 10.700523, 8.32626], [0.963704, 11.294997, 9.65252], [0.481852, 5.647498, 7.0], [1.992352, 7.133682, 8.32626], [-0.032471, 7.728156, 9.65252], [-0.514324, 2.080657, 7.0], [0.996176, 3.566841, 8.32626], [-1.028647, 4.161314, 9.65252], [6.009527, 13.672891, 7.0], [0.0, 0.0, 8.32626], [11.120295, 0.594473, 9.65252], [-1.06112, 11.88947, 7.0], [0.44938, 13.375654, 8.32626], [-1.575443, 13.970128, 9.65252], [-2.057296, 8.322629, 7.0], [-0.546796, 9.808813, 8.32626], [-2.571619, 10.403286, 9.65252], [10.091647, 4.755788, 7.0], [-1.542972, 6.241972, 8.32626], [9.577324, 6.836445, 9.65252], [8.548675, 10.99776, 7.0], [-3.085944, 12.483944, 8.32626], [8.034352, 13.078417, 9.65252], [0.00413, 12.802562, 13.689016], [1.410403, 9.012794, 13.689016], [3.708193, 8.592137, 14.449512], [-0.887386, 9.433451, 12.92852], [1.763346, 11.296233, 14.449512], [1.057461, 6.729355, 12.92852], [5.323351, 10.27605, 13.689016], [6.729624, 6.486281, 13.689016], [9.027414, 6.065624, 14.449512], [4.431835, 6.906939, 12.92852], [7.082567, 8.76972, 14.449512], [6.376683, 4.202843, 12.92852], [-2.502546, 7.749537, 13.689016], [-1.096273, 3.959769, 13.689016], [1.201517, 3.539112, 14.449512], [9.751057, 4.380426, 12.92852], [-0.74333, 6.243208, 14.449512], [11.695904, 1.67633, 12.92852], [2.816676, 5.223025, 13.689016], [4.222949, 1.433256, 13.689016], [6.520739, 1.012599, 14.449512], [1.92516, 1.853914, 12.92852], [4.575891, 3.716695, 14.449512], [-1.755084, 14.308893, 12.92852], [8.135897, 2.696512, 13.689016], [3.917078, 14.065819, 13.689016], [6.214868, 13.645162, 14.449512], [1.61929, 14.486476, 12.92852], [9.895113, 1.190183, 14.449512], [3.564137, 11.78238, 12.92852], [0.31, 0.17, 13.689016], [-3.908819, 11.539306, 13.689016], [-1.611029, 11.118649, 14.449512], [6.938511, 11.959964, 12.92852], [-3.555876, 13.822745, 14.449512], [8.883358, 9.255868, 12.92852]]}, "relaxed": {"symbols": ["Se", "Pt", "Se", "Se", "Pt", "Se", "Se", "Pt", "Se", "Se", "Pt", "Se", "Se", "Pt", "Se", "Se", "Pt", "Se", "Se", "Pt", "Se", "Se", "Pt", "Se", "Se", "Pt", "Se", "Se", "Pt", "Se", "Se", "Pt", "Se", "Se", "Pt", "Se", "Se", "Pt", "Se", "Se", "Pt", "Se", "Se", "Pt", "Se", "Se", "Pt", "Se", "Se", "Pt", "Se", "Pd", "Pd", "Se", "Se", "Se", "Se", "Pd", "Pd", "Se", "Se", "Se", "Se", "Pd", "Pd", "Se", "Se", "Se", "Se", "Pd", "Pd", "Se", "Se", "Se", "Se", "Pd", "Pd", "Se", "Se", "Se", "Se", "Pd", "Pd", "Se", "Se", "Se", "Se"], "cell": [[13.145119, 0.0, 0.0], [-5.625092, 15.159075, 0.0], [0.0, 0.0, 21.495833]], "positions": [[9.067014, 1.29173, 7.019007], [10.562972, 2.75619, 8.406576], [8.51358, 3.31735, 9.730903], [7.503468, 7.508885, 7.166216], [9.01074, 9.001446, 8.489452], [6.970512, 9.642837, 9.795726], [6.512473, 3.97651, 7.089563], [8.021844, 5.431827, 8.463615], [5.996001, 6.027012, 9.794024], [5.524237, 0.365822, 7.00612], [7.023154, 1.866147, 8.351086], [4.993482, 2.42647, 9.716444], [4.965502, 10.154483, 7.125819], [6.485029, 11.678866, 8.399835], [4.463812, 12.329679, 9.697088], [3.962042, 6.624678, 7.1715], [5.471571, 8.115522, 8.495514], [3.443837, 8.751361, 9.835569], [2.982134, 3.080644, 7.076874], [4.486494, 4.53878, 8.451637], [2.462755, 5.10757, 9.806704], [-3.630085, 14.623559, 7.004603], [3.493211, 0.970906, 8.342389], [1.453451, 1.539245, 9.676103], [2.435245, 12.808187, 7.025087], [3.945731, 14.347955, 8.309024], [1.930725, 14.959414, 9.641551], [1.43722, 9.263784, 7.162998], [2.941051, 10.788793, 8.446549], [0.908151, 11.430987, 9.75978], [0.441338, 5.748919, 7.165439], [1.945043, 7.219626, 8.519967], [-0.103049, 7.846123, 9.819566], [-0.55383, 2.192295, 7.051917], [0.951418, 3.649573, 8.429928], [-1.073675, 4.22028, 9.790055], [5.985805, 13.713025, 6.999195], [-0.043505, 0.079198, 8.321923], [11.065072, 0.648676, 9.658905], [-1.094426, 11.927154, 7.062055], [0.412024, 13.455154, 8.349356], [-1.609898, 14.076079, 9.661101], [-2.106398, 8.38192, 7.167677], [-0.597683, 9.898311, 8.464026], [-2.630743, 10.540503, 9.774217], [10.06084, 4.854754, 7.133254], [-1.593608, 6.324715, 8.501765], [9.513478, 6.922078, 9.832064], [8.515307, 11.029353, 7.093821], [-3.127303, 12.567965, 8.373156], [7.996021, 13.209196, 9.685774], [0.046838, 12.650826, 13.75957], [1.474108, 8.88228, 13.512019], [3.77113, 8.466566, 14.248575], [-0.80578, 9.356352, 12.765073], [1.819915, 11.120308, 14.41205], [1.129249, 6.581179, 12.781414], [5.366374, 10.152644, 13.479748], [6.807365, 6.365826, 13.43461], [9.088771, 5.99871, 14.226454], [4.49282, 6.764691, 12.737652], [7.140695, 8.650367, 14.19398], [6.453895, 4.034457, 12.798719], [-2.434063, 7.65094, 13.438331], [-1.000574, 3.866113, 13.631373], [1.273002, 3.508317, 14.475172], [9.860467, 4.23241, 12.825047], [-0.686847, 6.187398, 14.287667], [11.811332, 1.55763, 12.95746], [2.895275, 5.103795, 13.569852], [4.309909, 1.332565, 13.779584], [6.614358, 0.951272, 14.486018], [2.017756, 1.727745, 13.076967], [4.68223, 3.662329, 14.380705], [-1.712995, 14.187085, 13.10836], [8.224909, 2.571318, 13.597314], [3.965735, 13.945959, 13.627977], [6.247152, 13.500385, 14.359887], [1.636598, 14.343268, 13.026224], [9.962933, 1.069634, 14.403538], [3.5609, 11.667097, 12.843121], [0.380588, 0.03372, 13.734223], [-3.859152, 11.417289, 13.592638], [-1.585175, 10.941025, 14.384389], [6.995529, 11.847911, 12.813605], [-3.548982, 13.646877, 14.542475], [8.957647, 9.172852, 12.71369]]}}, "notes_on_the_results": {"warnings": ["One barrier is too near zero for this method to settle the type of alignment.", "In this cell PdSe₂ ripples by 0.4 Å from crest to trough, in r²SCAN+rVV10. The spacing is between the faces' mean heights, and the binding is against the sheets held in that shape."]}, "run_times": ["relaxation in r²SCAN+rVV10, in our DFT code (87 atoms): 583 s on 16 vCPUs (Intel Xeon).", "single point in r²SCAN+rVV10, in our DFT code, 3 runs (36 to 87 atoms): 31 to 243 s each on 16 vCPUs (AMD EPYC, Intel Xeon)."]}